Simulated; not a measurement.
{"material": "amorphous Ti₀.₇Ge₀.₃O₂ on InGaP₂", "family": "amorphous insulators on silicon, germanium and other cubic channels", "design": {"channel": "InGaP2", "host": "Ti", "guest": "Ge", "share": 0.3, "nitrogen": 0}, "what": "one cell of amorphous Ti₀.₇Ge₀.₃O₂", "formula": "Ti25Ge11O72", "method": "Quenched from the melt with the learned potential PET-MAD, which also gave the vibrations, and relaxed with its cell in r²SCAN (our DFT code). The gap with vibrations is from one snapshot, so its difference from the gap at rest is noisy. A gap is at Γ. It passes over one filled level for every 20 anions, and up to as many empty ones that are spread over fewer than ten atoms. Our DFT code is version 0.2.0, and VASP is version 6.6.1, in our patched build r10. PET-MAD gives forces in two ways, as the gradient of its energy and by a quicker direct prediction, which needn't agree with it. This cell was quenched with the gradient, and the glasses in the method's own check against measurements with the direct forces. The optical permittivity is from r²SCAN in VASP.", "check_against_measurements": {"summary": "This method failed its check, against internal photoemission from one group on 12 channels and photoemission from seven groups on silicon. Between channels, a change in the insulator's conduction edge over the channel's valence edge was 0.68 eV off (root mean square), where 0.5 was allowed and predicting no change gives 0.70. A change of insulator was 0.69 eV off for electrons, against 0.64, and 0.87 for holes, against 0.92. Without silica, both were about twice as far off as predicting no change. Against internal photoemission, the conduction edges of insulators other than silica lay 0.5 eV too low on silicon, on average, and 0.5 eV too high on germanium. Barriers for holes were 0.7 eV too high on average, and Al₂O₃'s and HfO₂'s on silicon 0.9 to 2.3 eV too high. Nine of the alloy channels weren't compared, SiGe among them. The channel's gap, which the barrier for electrons subtracts, is unchecked, as are the density, the permittivity and the bonds.", "properties": {}}, "caveats": ["By our own rule, a cell is partly crystallised if its cations' strongest Bragg peak is over half a perfect crystal's. Glassy ones have 0.15 to 0.4 of it, and some lie between.", "The hybrid's gaps of these glasses can miss those of real films by about 2 eV either way. Silica's is 9.9 eV against a measured 8.9 (Afanas'ev and Stesmans, 2000)."], "quench_ps": 15.3, "partly_crystallised": false, "density_g_cm3": 3.038, "optical_permittivity_zz": 3.493, "gap_ev": {"r2scan": 3.679, "hse06": 4.922, "dielectric_dependent_pbe0": 6.055, "dielectric_dependent_pbe0_with_vibrations": 5.976}, "cations": {"Ge": {"anions_around": 4.091, "median_bond_angstrom": 1.751}, "Ti": {"anions_around": 5.04, "median_bond_angstrom": 1.88}}, "largest_force_left_ev_angstrom": 0.048, "structure_from_learned_potential": {"lattice_angstrom": [[12.076, 0.0, 0.0], [0.0, 12.076, 0.0], [0.0, 0.0, 12.076]], "sites_fractional": [["O", 0.7681, 0.6324, 0.1535], ["Ge", 0.4341, 0.7096, 0.2746], ["O", 0.5515, 0.6278, 0.2274], ["O", 0.463, 0.4689, 0.7402], ["Ti", 0.5003, 0.4774, 0.2293], ["Ge", 0.2766, 0.1967, 0.5298], ["O", 0.5654, 0.3235, 0.5832], ["O", 0.1937, 0.9115, 0.1067], ["Ge", 0.2187, 0.483, 0.2046], ["O", 0.7197, 0.0433, 0.9187], ["O", 0.7405, 0.9667, 0.457], ["O", 0.5222, 0.4176, 0.1018], ["Ti", 0.9204, 0.1262, 0.2008], ["O", 0.0838, 0.5218, 0.8493], ["O", 0.0132, 0.2283, 0.2541], ["O", 0.9799, 0.9974, 0.2553], ["Ti", 0.345, 0.607, 0.535], ["Ti", 0.5877, 0.3856, 0.728], ["O", 0.2216, 0.1346, 0.1856], ["O", 0.9419, 0.2159, 0.8303], ["O", 0.3945, 0.2387, 0.4556], ["O", 0.918, 0.4605, 0.2506], ["O", 0.8267, 0.4182, 0.4689], ["O", 0.1614, 0.674, 0.0213], ["O", 0.3956, 0.0138, 0.0649], ["Ti", 0.6113, 0.1483, 0.8942], ["Ti", 0.8338, 0.4512, 0.6159], ["O", 0.3821, 0.5881, 0.9338], ["O", 0.9449, 0.4084, 0.0151], ["O", 0.206, 0.3033, 0.6006], ["O", 0.6924, 0.1951, 0.4683], ["O", 0.169, 0.4563, 0.072], ["O", 0.3384, 0.9619, 0.287], ["Ti", 0.5372, 0.7688, 0.6967], ["Ti", 0.9162, 0.7098, 0.5486], ["Ti", 0.8509, 0.495, 0.1224], ["O", 0.7861, 0.1272, 0.2611], ["O", 0.5317, 0.8248, 0.2884], ["O", 0.9687, 0.7823, 0.4115], ["O", 0.1868, 0.1559, 0.4234], ["Ti", 0.1583, 0.2229, 0.2914], ["O", 0.1439, 0.5991, 0.2525], ["Ti", 0.444, 0.9408, 0.9429], ["O", 0.6099, 0.2331, 0.764], ["O", 0.2171, 0.3593, 0.2777], ["O", 0.7427, 0.2859, 0.9316], ["O", 0.0347, 0.6905, 0.6338], ["O", 0.3954, 0.4685, 0.5065], ["Ti", 0.0633, 0.5294, 0.991], ["Ge", 0.6287, 0.3586, 0.0148], ["O", 0.5588, 0.053, 0.3198], ["Ti", 0.6679, 0.1815, 0.6137], ["Ti", 0.8918, 0.1765, 0.6933], ["Ge", 0.0654, 0.3233, 0.5718], ["O", 0.3575, 0.5187, 0.2227], ["O", 0.2283, 0.5424, 0.6293], ["Ti", 0.4379, 0.9964, 0.6185], ["Ti", 0.125, 0.5957, 0.7123], ["O", 0.9929, 0.5813, 0.4364], ["Ti", 0.1778, 0.7709, 0.1514], ["O", 0.0484, 0.3561, 0.4294], ["O", 0.5931, 0.447, 0.8984], ["Ti", 0.8884, 0.2712, 0.9584], ["Ti", 0.8617, 0.7447, 0.0847], ["O", 0.1257, 0.8101, 0.2917], ["O", 0.5732, 0.8721, 0.9753], ["O", 0.005, 0.1929, 0.5975], ["Ti", 0.1049, 0.6808, 0.3826], ["Ge", 0.4961, 0.5548, 0.8539], ["O", 0.5676, 0.6732, 0.8161], ["O", 0.4926, 0.0615, 0.864], ["Ge", 0.9441, 0.4525, 0.3925], ["O", 0.8348, 0.5985, 0.6048], ["O", 0.2139, 0.6799, 0.4711], ["O", 0.2102, 0.6958, 0.7887], ["Ti", 0.6918, 0.7233, 0.2683], ["Ge", 0.476, 0.357, 0.4714], ["O", 0.6795, 0.8706, 0.7638], ["Ge", 0.468, 0.9469, 0.3466], ["Ti", 0.2774, 0.6984, 0.9179], ["Ti", 0.6974, 0.08, 0.3734], ["O", 0.5387, 0.3875, 0.3446], ["O", 0.9098, 0.1607, 0.0556], ["O", 0.4455, 0.8897, 0.7261], ["O", 0.4317, 0.9308, 0.485], ["Ge", 0.6979, 0.8999, 0.9035], ["O", 0.9999, 0.7883, 0.135], ["O", 0.3272, 0.7425, 0.1836], ["Ti", 0.7297, 0.9134, 0.6067], ["O", 0.9919, 0.4268, 0.6451], ["O", 0.7987, 0.2828, 0.6523], ["O", 0.8131, 0.8236, 0.2206], ["O", 0.5732, 0.0614, 0.6124], ["Ge", 0.288, 0.0094, 0.16], ["O", 0.3383, 0.8319, 0.9281], ["O", 0.8527, 0.8345, 0.6064], ["O", 0.4117, 0.6664, 0.4063], ["O", 0.7043, 0.4657, 0.7005], ["O", 0.5611, 0.2286, 0.0099], ["O", 0.7384, 0.68, 0.3864], ["O", 0.7822, 0.0716, 0.6621], ["Ti", 0.9656, 0.8539, 0.2749], ["O", 0.6203, 0.8125, 0.5787], ["O", 0.9334, 0.6102, 0.0362], ["O", 0.8014, 0.8222, 0.9726], ["O", 0.7344, 0.4069, 0.1071], ["O", 0.432, 0.6803, 0.6322], ["O", 0.3218, 0.0949, 0.6216]]}, "structure_after_r2scan": {"lattice_angstrom": [[11.571, 0.289, -0.3], [0.289, 12.242, 0.062], [-0.3, 0.062, 12.159]], "sites_fractional": [["O", 0.7635, 0.6186, 0.1615], ["Ge", 0.4272, 0.715, 0.2898], ["O", 0.5449, 0.6224, 0.2505], ["O", 0.5143, 0.4766, 0.7317], ["Ti", 0.5029, 0.4736, 0.25], ["Ge", 0.3182, 0.2174, 0.5472], ["O", 0.647, 0.3726, 0.5973], ["O", 0.1729, 0.9023, 0.0978], ["Ge", 0.2133, 0.4777, 0.1975], ["O", 0.7126, 0.0478, 0.9166], ["O", 0.7302, 0.9732, 0.4562], ["O", 0.5226, 0.4174, 0.1209], ["Ti", 0.9115, 0.1305, 0.2115], ["O", 0.0815, 0.5249, 0.8399], ["O", 0.007, 0.205, 0.2985], ["O", 0.9629, 0.9903, 0.2437], ["Ti", 0.3473, 0.6137, 0.5435], ["Ti", 0.6463, 0.3879, 0.7713], ["O", 0.1984, 0.123, 0.1849], ["O", 0.9516, 0.2035, 0.845], ["O", 0.4575, 0.2616, 0.5286], ["O", 0.9313, 0.4344, 0.2419], ["O", 0.8371, 0.3864, 0.4608], ["O", 0.1495, 0.6775, 0.0091], ["O", 0.3627, 0.018, 0.0382], ["Ti", 0.5975, 0.1553, 0.886], ["Ti", 0.8261, 0.4367, 0.6076], ["O", 0.3688, 0.5951, 0.8972], ["O", 0.9511, 0.4073, 0.0057], ["O", 0.2306, 0.3142, 0.6133], ["O", 0.6757, 0.1969, 0.4738], ["O", 0.1874, 0.4646, 0.0562], ["O", 0.3329, 0.9439, 0.263], ["Ti", 0.5338, 0.7792, 0.7092], ["Ti", 0.8802, 0.6906, 0.5199], ["Ti", 0.8557, 0.4841, 0.1192], ["O", 0.7716, 0.1359, 0.2649], ["O", 0.5329, 0.8232, 0.2917], ["O", 0.9555, 0.7741, 0.4014], ["O", 0.2515, 0.181, 0.4214], ["Ti", 0.1633, 0.2166, 0.297], ["O", 0.1255, 0.5915, 0.2347], ["Ti", 0.421, 0.9487, 0.918], ["O", 0.6057, 0.2333, 0.7502], ["O", 0.1903, 0.3493, 0.2481], ["O", 0.729, 0.2972, 0.9113], ["O", 0.01, 0.6648, 0.6069], ["O", 0.4251, 0.4901, 0.509], ["Ti", 0.0631, 0.5308, 0.9798], ["Ge", 0.6184, 0.361, 0.0237], ["O", 0.5439, 0.0584, 0.3059], ["Ti", 0.6824, 0.1822, 0.6205], ["Ti", 0.9209, 0.1612, 0.7027], ["Ge", 0.0821, 0.3238, 0.5781], ["O", 0.3505, 0.5015, 0.256], ["O", 0.2411, 0.5501, 0.641], ["Ti", 0.4528, 0.9918, 0.6153], ["Ti", 0.1139, 0.5944, 0.7022], ["O", 0.9677, 0.5717, 0.4101], ["Ti", 0.1661, 0.763, 0.1436], ["O", 0.075, 0.3565, 0.4354], ["O", 0.5967, 0.4647, 0.9185], ["Ti", 0.8855, 0.2766, 0.9565], ["Ti", 0.8462, 0.7314, 0.0837], ["O", 0.1188, 0.7979, 0.2877], ["O", 0.5584, 0.8849, 0.9628], ["O", 0.0351, 0.1928, 0.6121], ["Ti", 0.0878, 0.6649, 0.3686], ["Ge", 0.5011, 0.5661, 0.8416], ["O", 0.5793, 0.6825, 0.8265], ["O", 0.4765, 0.0758, 0.8559], ["Ge", 0.948, 0.4329, 0.3866], ["O", 0.8013, 0.5769, 0.5775], ["O", 0.2022, 0.646, 0.4593], ["O", 0.1709, 0.714, 0.7734], ["Ti", 0.6873, 0.7167, 0.2697], ["Ge", 0.5268, 0.3828, 0.5019], ["O", 0.6841, 0.8731, 0.7635], ["Ge", 0.4626, 0.9499, 0.3388], ["Ti", 0.2559, 0.7067, 0.8986], ["Ti", 0.6832, 0.0889, 0.3738], ["O", 0.566, 0.3921, 0.3646], ["O", 0.9031, 0.1819, 0.0689], ["O", 0.4378, 0.8993, 0.7402], ["O", 0.4205, 0.9564, 0.4725], ["Ge", 0.6907, 0.9076, 0.9013], ["O", 0.9859, 0.7787, 0.1323], ["O", 0.3208, 0.7254, 0.1842], ["Ti", 0.7207, 0.9203, 0.6057], ["O", 0.9955, 0.427, 0.6377], ["O", 0.8194, 0.2661, 0.66], ["O", 0.7943, 0.8148, 0.2147], ["O", 0.5909, 0.055, 0.623], ["Ge", 0.268, 0.0025, 0.1424], ["O", 0.3192, 0.8345, 0.915], ["O", 0.8268, 0.8132, 0.5903], ["O", 0.4038, 0.7001, 0.425], ["O", 0.7747, 0.4535, 0.7548], ["O", 0.5506, 0.2377, 0.0023], ["O", 0.7445, 0.6873, 0.3943], ["O", 0.8054, 0.0642, 0.6619], ["Ti", 0.9556, 0.8489, 0.2685], ["O", 0.5867, 0.843, 0.5837], ["O", 0.9237, 0.6025, 0.033], ["O", 0.7921, 0.8197, 0.9735], ["O", 0.746, 0.3869, 0.1039], ["O", 0.4256, 0.6912, 0.6493], ["O", 0.3447, 0.1014, 0.6303]]}, "run_times": ["r²SCAN and HSE06 on the channel's crystal in our DFT code (8 atoms): 85 s on 16 vCPUs (Intel Xeon).", "melt and quench of the insulator on the channel with PET-MAD, 10 runs (238 atoms): 1,126 to 1,318 s each on 16 vCPUs (AMD EPYC).", "r²SCAN relaxation of the stack in our DFT code, 10 runs (238 atoms): 188 to 605 s each on 16 vCPUs (AMD EPYC, Intel Xeon).", "melt, quench and vibrations of the glass with PET-MAD, on its energy's gradient, 6 runs (108 atoms): 3,731 to 4,130 s each on 4 vCPUs (AMD EPYC).", "r²SCAN relaxation of the glass in our DFT code, 6 runs (108 atoms): 197 to 462 s each on 16 vCPUs (AMD EPYC).", "levels of the glass in our DFT code, once with HSE06 and twice with dielectric-dependent PBE0, 6 runs (108 atoms): 349 to 421 s each on 16 vCPUs (AMD EPYC)."]}